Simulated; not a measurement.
{"step": "SiFI3* → SiI3* + F*", "face": "tetragonal WSi₂(112)", "about": "Part of a network of reactions for the thermal atomic layer deposition of WSi2 on itself. The slab was cut from the crystal at rev-vdW-DF2's lattice (a = 3.226, c = 7.858 Å), and is 8.4 Å thick, with its lowest 57% of atoms held and Si outermost. In rev-vdW-DF2 it had the lowest surface energy of 19 endings of 9 low-index faces that aren't polar, each in its smallest cell, at chemical potentials midway between those of the film's equilibria with its two neighbouring solids. In rev-vdW-DF2's tests of this slab with Cl, CO and an adatom, a finer k-mesh than the energies' moved an energy of adsorption by up to 0.005 eV (0.3%), a wider cell (where the site was the same) by 0.04 eV (2.4%), and more held layers by 0.09 eV (5.5%), where the percentages are of those energies' mean size. Its outer atoms shift off their symmetric places, in patterns that lie within 0.02 eV a cell of one another. The film is taken to be this form of the crystal, though it may grow in another, or be amorphous.", "method": "Plane-wave PAW DFT in our DFT code. rev-vdW-DF2 made the structures and vibrations, from starts that learned potentials proposed, and r²SCAN+rVV10, optB88-vdW and RPBE are single points on those structures. optB88-vdW is close kin to rev-vdW-DF2, so their agreement shows little, and RPBE has no dispersion, so it binds large fragments too weakly. A star marks what is adsorbed. Each fragment is alone in its cell on a clean face, where a film that grows is crowded and rough. Energies are electronic, with no zero-point energy unless they say so. The slab is W24Si60, with its lowest 48 atoms held, in a cell of 1.24 nm² by 27.5 Å, with a dipole correction. Its k-mesh is 2×2 shifted for structures and 3×3 for energies, which are extrapolated from a Gaussian smearing of 0.2 eV. Each energy had a search for lower electronic states. rev-vdW-DF2's also tested for a magnet, and the other methods have spin only where it found one. Reactants and products are each at their lowest found, and apart, from runs that aren't among those timed here. For a metal complex that any cycle doses, a whole silane, H2, O2, O3 and N2O, that is only among the forms in which it lands from the gas.", "search": "The learned potential PET-MAD began 36 scans and 80 guesses with the bonds half made, and refined the lowest. Another learned potential climbed from 32 copies of the lowest tops.", "known_errors": ["Against 9 binding energies of H, O and small molecules on Ru, Rh and Ir, derived from measurements, the mean absolute error was 0.33 eV (29% of the mean size) in rev-vdW-DF2, 0.49 (43%) in r²SCAN+rVV10, 0.33 (29%) in optB88-vdW and 0.29 (25%) in RPBE. In rev-vdW-DF2, all of them were too strong. RPBE's error is mostly that of NH₃ and two alkanes, which it binds too weakly or not at all. In rev-vdW-DF2, 7 differences between them of over 0.2 eV (0.61 on average) were 25% off, and 100% had the right sign. So rev-vdW-DF2 missed our pass mark (0.2 eV and 25%, with differences under 50% off and 85% right in sign). Trends between faces are barely tested. No measured case had a halogen, a precursor or a large ligand, or was on Mo or a compound.", "A random 162 steps were searched again on PET-MAD alone, about three times as hard and from another seed. In rev-vdW-DF2 its top was over 0.1 eV lower (about 14% of a typical barrier) in 24, and that much higher in 11. Only 10 of the lower ones were converged saddles that lead to the products, and those were at most 0.5 eV lower.", "As a test of the program alone, VASP made r²SCAN+rVV10 single points on the same structures for 1099 steps of smaller fragments without spin. Its barriers differed from our DFT code's by a mean 0.004 eV (0.6% of their mean size), and by at most 0.03."], "outcome": "Its barrier is unknown, which doesn't show that the step is slow. DFT converged no saddle on the lowest proposed path, and gave no sound estimate of its top.", "reaction_energy_eV": {"rev-vdW-DF2": -1.45, "r²SCAN+rVV10": -1.61, "optB88-vdW": -1.46, "RPBE": -1.51, "range": "0.16 eV, 11% of their mean size (0.16 eV without RPBE)", "signs": "agree"}, "notes": ["SiFI3* is taken as it lands from the gas, with no full bond from its Si to the slab. A form with one may be much lower, and may be the one in which it lands on another face."], "run_times": ["a search for a fragment's poses with the learned potential PET-MAD (89 atoms): 471 s on 16 vCPUs (Intel Xeon).", "a search for a step's saddles with the learned potential PET-MAD (89 atoms): 3,254 s on 16 vCPUs (AMD EPYC).", "rev-vdW-DF2 search for a saddle and its ends in our DFT code, with the learned potential PET-MAD choosing the steps (89 atoms): 4,710 s on 16 vCPUs (Intel Xeon).", "rev-vdW-DF2 relaxation of a slab in our DFT code (84 atoms): 26 s on 16 vCPUs (AMD EPYC).", "rev-vdW-DF2 single point on a slab in our DFT code, with a search for lower electronic states, 2 runs (84 atoms): 15 to 298 s each on 16 vCPUs (AMD EPYC).", "r²SCAN+rVV10 single point on a slab in our DFT code, with a search for lower electronic states (84 atoms): 90 s on 16 vCPUs (AMD EPYC).", "optB88-vdW single point on a slab in our DFT code, with a search for lower electronic states (84 atoms): 30 s on 16 vCPUs (AMD EPYC).", "RPBE single point on a slab in our DFT code, with a search for lower electronic states (84 atoms): 39 s on 16 vCPUs (Intel Xeon).", "searches for saddles and their ends with a learned potential, and not DFT (89 atoms): 25 s on one shared H100.", "rev-vdW-DF2 relaxation of a held top in our DFT code, with the learned potential PET-MAD choosing the steps (89 atoms): 140 s on 16 vCPUs (AMD EPYC)."]}